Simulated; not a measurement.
{"formula": "C10H17ON", "space_group": "P1", "property": "band gap", "method": {"name": "HSE06, without phonons or spin–orbit coupling, but for the values that name the coupling", "program": "dft", "known_error": "In our tests on crystals of molecules or rare-gas atoms, HSE06's gap was 2 to 4.6 eV narrower than our G₀W₀'s and 3.8 narrower than one measured band gap, though 0.3 above one edge of absorption."}, "notes": ["HSE06's band edges were sought on its k-mesh, at points where the ground state's bands lie at or near their edges, and where its own levels pointed to a narrower gap. So a place that symmetry doesn't fix is usually taken from those bands, and is only rough.", "Coordinates of k are in the reciprocal axes of the conventional cell."], "structure": {"cell": {"a": 5.841, "b": 6.047, "c": 7.329, "alpha": 108.19, "beta": 103.07, "gamma": 100.42}, "sites": [["C", "1a", 0, 0, 0], ["C", "1a", 0.0133, 0.1849, 0.7528], ["C", "1a", 0.4208, 0.564, 0.3239], ["C", "1a", 0.4975, 0.6795, 0.766], ["C", "1a", 0.5485, 0.8184, 0.4796], ["C", "1a", 0.6763, 0.8051, 0.6831], ["C", "1a", 0.7004, 0.2214, 0.9449], ["C", "1a", 0.734, 0.9487, 0.404], ["C", "1a", 0.8425, 0.0551, 0.8438], ["C", "1a", 0.8728, 0.2, 0.5572], ["H", "1a", 0.1132, 0.3651, 0.8646], ["H", "1a", 0.1472, 0.0849, 0.7215], ["H", "1a", 0.2876, 0.9509, 0.379], ["H", "1a", 0.2669, 0.4779, 0.3614], ["H", "1a", 0.3512, 0.5749, 0.1764], ["H", "1a", 0.3452, 0.7602, 0.7712], ["H", "1a", 0.423, 0.488, 0.6719], ["H", "1a", 0.5453, 0.449, 0.3122], ["H", "1a", 0.5871, 0.6913, 0.9181], ["H", "1a", 0.5805, 0.2631, 0.8313], ["H", "1a", 0.5881, 0.1354, 1.0173], ["H", "1a", 0.6353, 0.9576, 0.2616], ["H", "1a", 0.7439, 0.3079, 0.5838], ["H", "1a", 0.8027, 0.6953, 0.6492], ["H", "1a", 0.8275, 0.3892, 0.0585], ["H", "1a", 0.8621, 0.8411, 0.3711], ["H", "1a", 1.0011, 0.2915, 0.4985], ["O", "1a", 0.3706, 0.9497, 0.5098], ["N", "1a", 0.1263, 0.9543, 0.1206]], "relaxed_in": "r²SCAN+rVV10", "starting_structure": "a measured one from the Crystallography Open Database"}, "values": {"band_gap_eV": 6.95, "gap_type": "direct", "valence_top_at": "near k = (0.03, 0.17, −0.16)", "conduction_bottom_at": "near k = (0.03, 0.17, −0.16)", "least_direct_gap_eV": 6.95, "band_gap_with_spin_orbit_eV": 6.95}, "ground_state": {"method": "r²SCAN+rVV10", "program": "dft", "energy_above_hull_meV_per_atom": 109, "band_gap_eV": 5.68, "magnetic_order": "none"}, "notes_on_the_results": {"notes": ["The valence bands are as high at the zone-boundary point k = (0, 0.5, −0.5), to within 0.01 eV.", "Spin–orbit coupling doesn't change the gap in r²SCAN on this structure, and so is taken not to change HSE06's.", "The remaining notes are on the crystal's structure and ground state.", "Its volume ends 9% smaller than in the measured structure from which it began. The calculation leaves out thermal and zero-point expansion."]}, "run_times": {"this_property": ["HSE06 single point with band energies (29 atoms, 36 k-points, bands at 11 k-points): 21 s on 16 vCPUs (AMD EPYC).", "r²SCAN single point, 2 runs (29 atoms): 8 s (48 k-points) and 14 s (180 k-points) on 16 vCPUs (AMD EPYC).", "r²SCAN single point with band energies, 3 runs (29 atoms, 48 k-points): from 9 s (bands at 68 k-points) to 16 s (bands at 180 k-points) on 16 vCPUs (AMD EPYC), summing to 34 s.", "r²SCAN+SOC single point with band energies (29 atoms, 48 k-points, with a search for the band edges over many further k-points): 34 s on 16 vCPUs (AMD EPYC).", "Together these used 30 vCPU-minutes.", "Of these, the runs added for a study of the band edges with spin–orbit coupling (methods run: r²SCAN, r²SCAN+SOC) used 24 vCPU-minutes.", "A calculation may also rest on runs that weren't added for it."]}}